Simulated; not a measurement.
{"formula": "Y6C2O3N", "space_group": "C2/m", "property": "plasma frequency and Fermi velocity", "method": {"name": "r²SCAN", "program": "The DFT code and BoltzTraP2 26.3.1", "known_error": "In our tests on 28 metals, its plasma frequencies missed the measured ones by 13% in the median and were mostly too high, most of all in the magnets Fe and FeSn, at 1.7 and 2.6 times the measured."}, "notes": ["BoltzTraP2 interpolated the bands from 366 irreducible k-points. The sums over the Fermi surface are at 300 K, without spin–orbit coupling. The plasma frequency is Drude's, unscreened. All electrons are taken to have one mean free path λ, which isn't calculated. Correlations that make electrons heavier are left out."], "values": {"plasma_frequency_eV": 3.68, "rms_fermi_velocity_1e5_m_per_s": 7.36, "resistivity_times_mean_free_path_1e-16_ohm_m2": 27.1, "lowest_plasma_frequency_eV": 3.56, "highest_plasma_frequency_eV": 3.86, "resistivity_times_mean_free_path_along_best_axis_1e-16_ohm_m2": 24.4, "resistivity_times_mean_free_path_along_worst_axis_1e-16_ohm_m2": 29.1}, "structure": {"cell": {"a": 6.037, "b": 10.46, "c": 6.013, "beta": 109.54}, "sites": [["Y", "4i", 0.2473, 0, 0.241], ["Y", "8j", 0.247, 0.3335, 0.2418], ["C", "4g", 0, 0.1668, 0], ["O", "2c", 0, 0, 0.5], ["O", "4h", 0, 0.3333, 0.5], ["N", "2b", 0, 0.5, 0]], "relaxed_in": "r²SCAN", "starting_structure": "a calculated one from the Alexandria database"}, "ground_state": {"method": "r²SCAN", "program": "dft", "energy_above_hull_meV_per_atom": 0, "magnetic_order": "none"}, "notes_on_the_results": {"notes": ["The plasma frequency is 3.86 eV at 13° from the normal to the bc plane, 3.60 along b and 3.56 at 13° from c, with a root mean square of 3.68. On their own k-mesh, these sums have 0.14 states per eV and atom at the Fermi level.", "The resistivity times λ is 24.4 × 10⁻¹⁶ Ω m² at 10° from the normal to the bc plane, 28.2 along b and 29.1 at 10° from c, with a harmonic mean of 27.1."]}, "run_times": {"this_property": ["r²SCAN single point with band energies, 3 runs (12 atoms, 294 k-points): from 11 s (bands at 150 k-points) to 14 s (bands at 320 k-points) on 16 vCPUs (AMD EPYC), summing to 39 s.", "BoltzTraP2, band interpolation and Boltzmann transport, 2 runs (12 atoms, 3 bands): 4 s (150 irreducible k-points) and 4 s (366 irreducible k-points) on 4 vCPUs (AMD EPYC).", "Together these used 11 vCPU-minutes."]}}